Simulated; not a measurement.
{"material": "monolayer WS₂ on As(01-12)", "family": "contacts to monolayer semiconductors", "design": {"channel": "WS2", "contact": "As", "face": "(01-12)"}, "system": "monolayer WS₂ on As(01-12)", "channel": "WS₂", "contact": "As", "contact_structure": "arsenic type", "contact_face": "(01-12)", "method": "One unstrained sheet on a slab of the contact, relaxed in r²SCAN+rVV10 by our DFT code, with 0.1 eV of Gaussian smearing, from a structure that the learned potential PET-MAD had chosen and relaxed. The free sheet's HSE06 band edges, with spin–orbit shifts from r²SCAN in VASP, are placed by the electrostatic potential at the sheet's innermost atoms. The values are the cells' weighted mean.", "check_against_measurements": {"summary": "Against published spectra of 18 monolayers on clean conductors (such as those of Bruix et al.), hole barriers were 0.20 eV off (root mean square, and 0.64 at worst), and the change from one channel to another 0.13 eV off, while three monolayer transistors' electron barriers (Xing et al. and Liu et al.) were 0.16 to 0.63 eV under the calculated ones. The change from one contact to another is much less sure: in those spectra it was 0.23 eV off, no better than predicting no change (0.20), and in devices, mostly of thicker flakes that were calculated as one sheet, it was 0.34 eV off against 0.42, a gain that rests on one laboratory's series, with only 5 of 14 large calculated changes measured at half their size or more. One more measured contact gave no result, as its relaxation didn't settle. A later comparison, with one spectrum each of MoSSe, WSSe, PtTe₂, phosphorene, arsenene and PbI₂ (such as that of Sakano et al.), was worse: their hole barriers were 0.38 eV off (0.73 for phosphorene), and a change of channel 0.41 eV, against 0.73 for predicting none. Beyond those, only the dichalcogenides of Mo and W, PtSe₂, InSe and GaSe were compared. The other properties, the metallic compounds and most of the other contacts weren't.", "properties": {"electron barrier": {"bar": "missed, with an error of 0.23 eV in a change of contact in spectra, against 0.20 for predicting no change, though it met the bar in devices and, over all the spectra, for a change of channel", "least_change_taken_as_resolved": "0.45 eV"}, "hole barrier": {"bar": "missed, with an error of 0.23 eV in a change of contact in spectra, against 0.20 for predicting no change, though it met the bar in devices and, over all the spectra, for a change of channel", "least_change_taken_as_resolved": "0.45 eV"}}, "failed": {"a barrier's change between two contacts, against spectra": "an error in a change of 0.23 eV, against a bar of 0.40 and 0.20 for predicting no change, though it beat that against devices"}}, "limits": "This is an ideal, clean and static contact to an undoped sheet, unlike a metal that is evaporated straight onto one. The free sheet's edges are moved rigidly, which leaves out the contact's screening of the gap and the mixing of their states. Barriers read from transistors can be far lower. Only pure Fe, Co and Ni have spin, and no charge density wave is looked for, though a contact's free top layer can relax into one. The sheet can shift one thin slab's work function by up to about 0.3 eV.", "definitions": "The electron barrier is the sheet's conduction edge less the Fermi level, and the hole barrier the Fermi level less its valence edge. The spacing is between the two facing planes of atoms. The work of separation parts the two without letting either relax.", "free_sheet": {"structure": "2H", "lattice_A": [3.17, 3.17], "ionisation_energy_eV": 5.89, "electron_affinity_eV": 3.823}, "values": {"electron_barrier_eV": 0.633, "hole_barrier_eV": 1.433, "work_function_of_slab_underside_eV": 4.578, "vacuum_level_change_on_adding_sheet_eV": -0.109, "rigid_work_of_separation_J_per_m2": 0.376, "spacing_between_outer_planes_A": 3.259}, "cells": [{"contact_thickness": "8 planes", "contact_strains": [-0.0007, -0.034], "area_A2": 60.9, "weight": 0.5, "values": {"electron_barrier_eV": 0.535, "hole_barrier_eV": 1.531, "work_function_of_slab_underside_eV": 4.458, "vacuum_level_change_on_adding_sheet_eV": -0.088, "rigid_work_of_separation_J_per_m2": 0.369, "spacing_between_outer_planes_A": 3.283}, "largest_force_eV_per_A": 0.021, "structure_from_learned_potential": {"cell_A": [[-1.585, 8.235, 0.0], [-6.339, -5.49, 0.0], [0.0, 0.0, 28.632]], "symbols": ["W", "S", "S", "W", "S", "S", "W", "S", "S", "W", "S", "S", "W", "S", "S", "W", "S", "S", "W", "S", "S", "As", "As", "As", "As", "As", "As", "As", "As", "As", "As", "As", "As", "As", "As", "As", "As", "As", "As", "As", "As", "As", "As", "As", "As", "As", "As", "As", "As", "As", "As", "As", "As"], "positions_A": [[-8.037, -0.08, 20.066], [-8.036, 1.752, 21.628], [-8.036, 1.752, 18.507], [-9.623, 2.665, 20.069], [-9.62, 4.498, 21.628], [-9.618, 4.494, 18.507], [-6.451, 2.667, 20.068], [-6.452, 4.498, 21.63], [-6.446, 4.496, 18.505], [-8.034, 5.412, 20.066], [-8.037, 7.241, 21.629], [-8.035, 7.242, 18.502], [-3.282, 2.667, 20.068], [-3.281, 4.497, 21.63], [-3.281, 4.496, 18.504], [-4.867, 5.412, 20.07], [-4.868, 7.242, 21.632], [-4.869, 7.241, 18.507], [-6.453, 8.156, 20.07], [-6.452, 9.988, 21.631], [-6.45, 9.984, 18.509], [0.306, 0.261, 15.267], [-2.862, -2.475, 15.264], [-2.066, 3.017, 15.264], [-5.245, 0.26, 15.266], [-2.14, 0.554, 15.249], [-5.31, -2.199, 15.247], [-4.511, 3.302, 15.249], [-1.352, 6.034, 15.246], [-1.668, 5.761, 12.799], [-4.838, 3.016, 12.799], [-2.461, 0.271, 12.799], [-5.63, -2.474, 12.799], [-2.52, -2.182, 12.804], [-5.689, -4.927, 12.804], [-4.897, 0.563, 12.804], [-1.727, 3.308, 12.804], [-1.752, 3.286, 9.536], [-4.921, 0.542, 9.536], [-2.544, -2.203, 9.536], [-5.714, -4.948, 9.536], [-4.188, 3.579, 9.506], [-7.357, 0.834, 9.506], [-4.98, -1.911, 9.506], [-1.811, 0.834, 9.506], [-1.835, 0.812, 7.082], [-5.005, -1.932, 7.082], [-4.212, 3.557, 7.082], [-7.382, 0.812, 7.082], [-4.271, 1.104, 7.0], [-1.102, 3.849, 7.0], [-5.064, -4.385, 7.0], [-1.894, -1.64, 7.0]]}, "structure_after_dft": {"cell_A": [[-1.585, 8.235, 0.0], [-6.339, -5.49, 0.0], [0.0, 0.0, 28.632]], "symbols": ["W", "S", "S", "W", "S", "S", "W", "S", "S", "W", "S", "S", "W", "S", "S", "W", "S", "S", "W", "S", "S", "As", "As", "As", "As", "As", "As", "As", "As", "As", "As", "As", "As", "As", "As", "As", "As", "As", "As", "As", "As", "As", "As", "As", "As", "As", "As", "As", "As", "As", "As", "As", "As"], "positions_A": [[-8.034, -0.076, 20.049], [-8.033, 1.755, 21.611], [-8.038, 1.754, 18.491], [-9.621, 2.67, 20.05], [-9.618, 4.501, 21.609], [-9.614, 4.498, 18.488], [-6.448, 2.669, 20.044], [-6.446, 4.499, 21.606], [-6.447, 4.497, 18.475], [-8.031, 5.414, 20.045], [-8.033, 7.243, 21.609], [-8.038, 7.244, 18.481], [-3.279, 2.67, 20.044], [-3.282, 4.499, 21.608], [-3.275, 4.502, 18.479], [-4.863, 5.415, 20.041], [-4.867, 7.243, 21.607], [-4.866, 7.248, 18.476], [-6.45, 8.159, 20.043], [-6.448, 9.989, 21.606], [-6.449, 9.988, 18.477], [0.298, 0.26, 15.197], [-2.872, -2.486, 15.2], [-2.081, 3.005, 15.197], [-5.248, 0.258, 15.199], [-2.127, 0.561, 15.192], [-5.294, -2.182, 15.192], [-4.504, 3.309, 15.193], [-1.332, 6.05, 15.191], [-1.668, 5.761, 12.734], [-4.838, 3.016, 12.734], [-2.461, 0.271, 12.734], [-5.63, -2.474, 12.734], [-2.52, -2.182, 12.695], [-5.689, -4.927, 12.695], [-4.897, 0.563, 12.695], [-1.727, 3.308, 12.695], [-1.752, 3.286, 9.682], [-4.921, 0.542, 9.682], [-2.544, -2.203, 9.682], [-5.714, -4.948, 9.682], [-4.188, 3.579, 9.666], [-7.357, 0.834, 9.666], [-4.98, -1.911, 9.666], [-1.811, 0.834, 9.666], [-1.835, 0.812, 7.21], [-5.005, -1.932, 7.21], [-4.212, 3.557, 7.21], [-7.382, 0.812, 7.21], [-4.271, 1.104, 7.069], [-1.102, 3.849, 7.069], [-5.064, -4.385, 7.069], [-1.894, -1.64, 7.069]]}}, {"contact_thickness": "10 planes", "contact_strains": [-0.0007, -0.034], "area_A2": 60.9, "weight": 0.5, "values": {"electron_barrier_eV": 0.731, "hole_barrier_eV": 1.335, "work_function_of_slab_underside_eV": 4.698, "vacuum_level_change_on_adding_sheet_eV": -0.13, "rigid_work_of_separation_J_per_m2": 0.384, "spacing_between_outer_planes_A": 3.235}, "largest_force_eV_per_A": 0.039, "structure_from_learned_potential": {"cell_A": [[-1.585, 8.235, 0.0], [-6.339, -5.49, 0.0], [0.0, 0.0, 31.591]], "symbols": ["W", "S", "S", "W", "S", "S", "W", "S", "S", "W", "S", "S", "W", "S", "S", "W", "S", "S", "W", "S", "S", "As", "As", "As", "As", "As", "As", "As", "As", "As", "As", "As", "As", "As", "As", "As", "As", "As", "As", "As", "As", "As", "As", "As", "As", "As", "As", "As", "As", "As", "As", "As", "As", "As", "As", "As", "As", "As", "As", "As", "As"], "positions_A": [[-5.625, -2.93, 23.028], [-5.623, -1.097, 24.589], [-5.624, -1.101, 21.469], [-7.211, -0.184, 23.029], [-7.208, 1.648, 24.589], [-7.206, 1.644, 21.468], [-4.039, -0.181, 23.026], [-4.039, 1.648, 24.589], [-4.034, 1.648, 21.462], [-5.622, 2.561, 23.026], [-5.624, 4.392, 24.589], [-5.624, 4.391, 21.463], [-0.87, -0.181, 23.028], [-0.871, 1.649, 24.591], [-0.869, 1.649, 21.464], [-2.455, 2.564, 23.028], [-2.457, 4.394, 24.591], [-2.457, 4.395, 21.466], [-4.041, 5.308, 23.028], [-4.04, 7.139, 24.59], [-4.036, 7.138, 21.466], [0.273, 0.243, 18.216], [-2.906, -2.515, 18.22], [-2.108, 2.979, 18.22], [-5.279, 0.237, 18.215], [-2.15, 0.541, 18.127], [-5.33, -2.209, 18.122], [-4.532, 3.28, 18.127], [-1.362, 6.033, 18.124], [-1.668, 5.761, 15.632], [-4.838, 3.016, 15.632], [-2.461, 0.271, 15.632], [-5.63, -2.474, 15.632], [-2.52, -2.182, 15.633], [-5.689, -4.927, 15.633], [-4.897, 0.563, 15.633], [-1.727, 3.308, 15.633], [-1.752, 3.286, 12.712], [-4.921, 0.542, 12.712], [-2.544, -2.203, 12.712], [-5.714, -4.948, 12.712], [-4.188, 3.579, 12.537], [-7.357, 0.834, 12.537], [-4.98, -1.911, 12.537], [-1.811, 0.834, 12.537], [-1.835, 0.812, 9.878], [-5.005, -1.932, 9.878], [-4.212, 3.557, 9.878], [-7.382, 0.812, 9.878], [-4.271, 1.104, 9.816], [-1.102, 3.849, 9.816], [-5.064, -4.385, 9.816], [-1.894, -1.64, 9.816], [-3.504, 6.573, 7.259], [-6.673, 3.828, 7.259], [-4.296, 1.083, 7.259], [-1.126, 3.828, 7.259], [-4.355, -1.37, 7.0], [-1.185, 1.375, 7.0], [-6.732, 1.375, 7.0], [-3.562, 4.12, 7.0]]}, "structure_after_dft": {"cell_A": [[-1.585, 8.235, 0.0], [-6.339, -5.49, 0.0], [0.0, 0.0, 31.591]], "symbols": ["W", "S", "S", "W", "S", "S", "W", "S", "S", "W", "S", "S", "W", "S", "S", "W", "S", "S", "W", "S", "S", "As", "As", "As", "As", "As", "As", "As", "As", "As", "As", "As", "As", "As", "As", "As", "As", "As", "As", "As", "As", "As", "As", "As", "As", "As", "As", "As", "As", "As", "As", "As", "As", "As", "As", "As", "As", "As", "As", "As", "As"], "positions_A": [[-5.624, -2.901, 22.95], [-5.621, -1.07, 24.512], [-5.626, -1.071, 21.391], [-7.21, -0.156, 22.951], [-7.206, 1.676, 24.511], [-7.204, 1.673, 21.39], [-4.037, -0.155, 22.944], [-4.036, 1.674, 24.507], [-4.035, 1.674, 21.377], [-5.62, 2.589, 22.945], [-5.622, 4.418, 24.51], [-5.626, 4.42, 21.382], [-0.868, -0.154, 22.947], [-0.87, 1.674, 24.511], [-0.866, 1.676, 21.382], [-2.453, 2.591, 22.945], [-2.456, 4.419, 24.51], [-2.455, 4.422, 21.381], [-4.039, 5.335, 22.945], [-4.038, 7.165, 24.508], [-4.036, 7.164, 21.38], [0.279, 0.243, 18.148], [-2.89, -2.507, 18.148], [-2.097, 2.984, 18.151], [-5.268, 0.241, 18.146], [-2.143, 0.546, 18.063], [-5.312, -2.203, 18.059], [-4.518, 3.289, 18.062], [-1.352, 6.034, 18.06], [-1.668, 5.761, 15.592], [-4.838, 3.016, 15.592], [-2.461, 0.271, 15.592], [-5.63, -2.474, 15.592], [-2.52, -2.182, 15.59], [-5.689, -4.927, 15.59], [-4.897, 0.563, 15.59], [-1.727, 3.308, 15.59], [-1.752, 3.286, 12.804], [-4.921, 0.542, 12.804], [-2.544, -2.203, 12.804], [-5.714, -4.948, 12.804], [-4.188, 3.579, 12.581], [-7.357, 0.834, 12.581], [-4.98, -1.911, 12.581], [-1.811, 0.834, 12.581], [-1.835, 0.812, 9.923], [-5.005, -1.932, 9.923], [-4.212, 3.557, 9.923], [-7.382, 0.812, 9.923], [-4.271, 1.104, 9.893], [-1.102, 3.849, 9.893], [-5.064, -4.385, 9.893], [-1.894, -1.64, 9.893], [-3.504, 6.573, 7.417], [-6.673, 3.828, 7.417], [-4.296, 1.083, 7.417], [-1.126, 3.828, 7.417], [-4.355, -1.37, 7.197], [-1.185, 1.375, 7.197], [-6.732, 1.375, 7.197], [-3.562, 4.12, 7.197]]}}], "run_times": ["starting structure from the learned potential PET-MAD, 2 runs (53 to 61 atoms): 30 to 53 s each on 16 vCPUs (AMD EPYC).", "r²SCAN+rVV10 relaxation in our DFT code, 2 runs (53 to 61 atoms): 218 to 480 s each on 16 vCPUs (AMD EPYC).", "r²SCAN+rVV10 single point in our DFT code, 2 runs (53 to 61 atoms): 150 to 174 s each on 16 vCPUs (AMD EPYC, Intel Xeon).", "r²SCAN+rVV10 single points on the whole and its two parts in our DFT code, 2 runs (53 to 61 atoms): 93 to 203 s each on 16 vCPUs (AMD EPYC)."]}